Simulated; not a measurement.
{"formula": "Be4MnSe5", "space_group": "I-4", "property": "band gap", "method": {"name": "HSE06, without phonons or spin–orbit coupling", "program": "dft", "known_error": "In our tests on eight chalcogenides of divalent manganese, HSE06 missed the measured gap by 0.3 eV on average, and was about 1 eV too narrow in the one oxide."}, "notes": ["Whether the gap is direct is judged in the zone of the magnetic cell, which is twice as large as the crystal's primitive cell and folds its bands.", "Excitations within a partly filled d shell can absorb light far below this gap.", "The remaining notes are on the crystal's structure and ground state.", "r²SCAN can choose the wrong magnetic order, or give one to a crystal that really has none."], "structure": {"cell": {"a": 8.366, "c": 5.327}, "sites": [["Be", "8g", 0.0993, 0.3055, 0.502], ["Mn", "2a", 0, 0, 0], ["Se", "2c", 0, 0.5, 0.25], ["Se", "8g", 0.1095, 0.7848, 0.7233]], "relaxed_in": "r²SCAN", "starting_structure": "a calculated one, made by putting other elements into a structure from the Materials Project or the Crystallography Open Database and relaxing it with the learned potential PET-OMat"}, "values": {"band_gap_eV": 3.28, "gap_type": "indirect", "least_direct_gap_eV": 3.7}, "ground_state": {"method": "r²SCAN", "program": "dft", "energy_above_hull_meV_per_atom": 36, "band_gap_eV": 2.55, "magnetic_order": "antiferromagnetic"}, "run_times": {"this_property": ["HSE06 single point with band energies (20 atoms, 24 k-points, bands at 5 k-points, spin-polarised): 76 s on 16 vCPUs (Intel Xeon)."]}}